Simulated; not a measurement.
{"formula": "Ba2Pd3Ga4Sn", "space_group": "P-4m2", "property": "relaxed structure and formation energy", "method": {"name": "r²SCAN", "program": "dft", "known_error": "On alloys and other crystals with few anions or none in our tests, it missed measured formation enthalpies by 0.05 eV per atom and volumes by 1.5% on average. Its competing phases and elements may have used any of our builds. Put on one zero, their energies agreed within 0.13 meV per atom in nine of ten, but about one magnetic run in fifty ended in another state."}, "notes": ["A learned potential took the relaxation's first steps, and DFT finished it. No distortion of lower symmetry was looked for, except any that an order of spins or orbitals brings, so the crystal may be unstable against one.", "The values with spin–orbit coupling rest on a further run, with no atom moved. All the others leave it out.", "The hull is built from a list of measured and predicted phases of these elements, in the same method. Most of those were relaxed by a learned potential and then loosely by DFT, which in a few left the potential's cell as it was.", "In our tests the cohesive energies of 22 transition metals missed by 0.4 eV per atom on average, and a compound carries its elements' errors in proportion.", "The states at the Fermi level are averaged over about 0.1 eV.", "A label such as Pd1 counts that element's sites, in the structure's order.", "Our list of phases has no other structure of this formula, so none was compared.", "r²SCAN puts grey tin, the reference for Sn, about 0.1 eV per atom too far below white tin, the metal (against the real difference in Mehl et al., arXiv:2010.07168). So a metal's formation energy can be about 0.1 eV too high for each Sn atom, as our fit to measured intermetallics also finds, with a wide scatter. That changes its energy above the hull only where elemental Sn is a competing phase."], "values": {"formation_energy_eV_per_atom": -0.636, "energy_above_hull_meV_per_atom": 74, "cohesive_energy_eV_per_atom": 3.74, "band_gap_eV": 0.0, "states_at_fermi_level_per_eV_per_atom": 0.55, "unenhanced_sommerfeld_coefficient_mJ_per_K2_per_mol_of_atoms": 1.3, "density_g_per_cm3": 7.4, "volume_Å3_per_atom": 22.26, "magnetic_order": "none", "formation_energy_with_spin_orbit_eV_per_atom": -0.634, "band_gap_with_spin_orbit_eV": 0.0, "states_at_fermi_level_with_spin_orbit_per_eV_per_atom": 0.55, "dimensions_of_bonding": 3, "is_polar": false, "nearest_neighbours_Å": {"Pd–Ga": 2.59, "Ga–Sn": 2.75, "Ba–Ga": 3.42}, "neighbours": {"Ba": "8 Ga (4 at 3.42 and 4 at 3.48 Å), 6 Pd (4 at 3.48 and 2 at 3.61 Å) and 2 Sn at 3.61 Å", "Pd1": "4 Ga at 2.75 Å, 4 Sn at 3.19 Å and 4 Ba at 3.61 Å [distorted cuboctahedron]", "Pd2": "5 Ga (4 at 2.59 and 1 at 2.63 Å) and 4 Ba at 3.48 Å", "Ga1 and Ga2": "4 Pd at 2.59 Å, 4 Ga at 3.19 Å and 4 Ba at 3.48 Å", "Ga3": "3 Pd (1 at 2.63 and 2 at 2.75 Å), 2 Sn at 2.75 Å and 4 Ba at 3.42 Å", "Sn": "4 Ga at 2.75 Å, 4 Pd at 3.19 Å and 4 Ba at 3.61 Å [distorted cuboctahedron]"}, "lowest_mixture_of_other_formulas": [{"formula": "BaPd2Ga3", "space_group": "Cmcm", "share_of_atoms": 0.6, "formation_energy_eV_per_atom": -0.683, "structure_is_from": "Alexandria"}, {"formula": "BaSn", "space_group": "Cmcm", "share_of_atoms": 0.2, "formation_energy_eV_per_atom": -0.846, "structure_is_from": "the Materials Project"}, {"formula": "PdGa", "space_group": "P2_13", "share_of_atoms": 0.2, "formation_energy_eV_per_atom": -0.656, "structure_is_from": "the Materials Project"}], "energy_above_that_mixture_meV_per_atom": 74}, "structure": {"cell": {"a": 4.507, "c": 10.958}, "sites": [["Ba", "2g", 0, 0.5, 0.2574], ["Pd", "1a", 0, 0, 0], ["Pd", "2g", 0, 0.5, 0.6161], ["Ga", "1c", 0.5, 0.5, 0.5], ["Ga", "1d", 0, 0, 0.5], ["Ga", "2g", 0, 0.5, 0.8563], ["Sn", "1b", 0.5, 0.5, 0]], "relaxed_in": "r²SCAN", "before_relaxation": {"source": "a calculated one from the Alexandria database", "space_group": "P-4m2", "cell": {"a": 4.538, "c": 11.084}, "sites": [["Ba", "2g", 0, 0.5, 0.2568], ["Pd", "1a", 0, 0, 0], ["Pd", "2g", 0, 0.5, 0.6167], ["Ga", "1c", 0.5, 0.5, 0.5], ["Ga", "1d", 0, 0, 0.5], ["Ga", "2g", 0, 0.5, 0.8556], ["Sn", "1b", 0.5, 0.5, 0]]}}, "notes_on_the_results": {"notes": ["The formation energy is relative to bcc Ba, fcc Pd (ferromagnetic in r²SCAN, unlike the real metal; the moments lower that metal by about 10 meV per Pd atom), α-Ga and grey Sn.", "No lower state came from starting with parallel spins."]}, "run_times": {"relaxation_and_ground_state": ["The learned potential PET-MAD, first guess at the structure, which DFT may not use (10 atoms): 14 s on 4 vCPUs (AMD EPYC).", "r²SCAN single point, 5 runs (10 atoms): from 13 s (144 k-points, light settings) to 27 s (384 k-points) on 4 vCPUs (AMD EPYC), summing to 1.7 min.", "r²SCAN relaxation (10 atoms, 196 k-points, 6 steps): 12 s on 16 vCPUs (AMD EPYC).", "r²SCAN single point with band energies (10 atoms, 196 k-points, bands at 121 k-points): 16 s on 16 vCPUs (AMD EPYC).", "r²SCAN single point with density of states (10 atoms, 147 k-points, 1,176-point k-mesh for the density of states): 22 s on 16 vCPUs (AMD EPYC).", "r²SCAN+SOC single point with density of states (10 atoms, 147 k-points, 1,176-point k-mesh for the density of states): 35 s on 16 vCPUs (AMD EPYC).", "Together these used 30 vCPU-minutes."]}}